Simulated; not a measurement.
{"formula": "Zr3RuCu2", "space_group": "P-3m1", "property": "orbital make-up of the electronic states", "method": {"name": "r²SCAN, with Löwdin's projections of the states", "program": "our DFT code", "known_error": "In our tests on 61 crystals, our DFT code and VASP agreed within 0.05 eV on a centre and 1 point on a share nine times in ten, but another choice of orbitals often changes a share by 10 to 60% of itself, and typically moves a centre by 0.1 eV, or by 0.3 for an early metal's d and 0.7 for a metal's p."}, "notes": ["Our DFT code projects the states on free atoms' orbitals, made orthogonal by Löwdin's method, and our own script averages over energy, so counts and shares are approximate.", "A shell's centre is the mean energy of the middle 80% of its filled states, over all its element's atoms, and its marks are the means around their 10% and 90% points. Its count includes its share of the bonds, so a formally empty shell has one too.", "Energies are from the Fermi level, and states are counted down to −12 eV, or −17 for Zr 4d. A shell may have gaps between its marks, so its centre is a mean and needn't be a level. Weight in a distant band can pull a mark far out, and the centre too.", "Densities of states are of both spins, and are converged to about 5%, except beside narrow peaks and in dips. Those at the Fermi level are averaged over about 0.1 eV, so beside a steep edge they take in its tail.", "The rest of the states lies in shells that aren't named, such as most elements' outer s, or in no orbital, as between the atoms. Most metals' empty p shells aren't projected on, so their neighbours' counts and shares take in part of that weight."], "values": {"filled_shells": {"Zr 4d": {"electrons_per_atom": 3.1, "centre_eV": -2.27, "lower_mark_eV": -4.4, "upper_mark_eV": -0.3}, "Ru 4d": {"electrons_per_atom": 7.4, "centre_eV": -2.63, "lower_mark_eV": -4.0, "upper_mark_eV": -1.5}, "Cu 3d": {"electrons_per_atom": 9.6, "centre_eV": -3.37, "lower_mark_eV": -4.0, "upper_mark_eV": -2.3}}, "states_at_the_fermi_level_per_eV_per_atom": 0.75, "mean_states_per_eV_per_atom_in_ranges_from_the_fermi_level": {"−1.5 to 0 eV": 0.65, "−0.3 to 0 eV": 0.75, "0 to 0.3 eV": 0.7, "0 to 1.5 eV": 0.9}, "shares_at_the_fermi_level_percent": {"Zr 4d": 71, "Cu 3d": 8, "Ru 4d": 6, "the rest": 15}, "states_at_the_fermi_level_per_eV_per_atom_of_its_element": {"Zr 4d": 1.06, "Ru 4d": 0.27, "Cu 3d": 0.19}}, "structure": {"cell": {"a": 4.6, "c": 5.673}, "sites": [["Zr", "1a", 0, 0, 0], ["Zr", "2d", "1/3", "2/3", 0.337], ["Ru", "1b", 0, 0, 0.5], ["Cu", "2d", "1/3", "2/3", 0.8455]], "relaxed_in": "r²SCAN", "starting_structure": "a calculated one from the Alexandria database"}, "ground_state": {"method": "r²SCAN", "program": "our DFT code", "energy_above_hull_meV_per_atom": 38, "magnetic_order": "none"}, "notes_on_the_results": {"notes": ["Within 1.5 eV of the Fermi level the density of states, per eV and atom and averaged over about 0.1 eV, is highest (1.83) at +1.45 eV. Within 1.5 eV of the Fermi level it is lowest (0.40) at −1.40 eV."]}, "run_times": {"this_property": ["Our DFT code, r²SCAN single point with density of states (6 atoms, 486 k-points, 3,468-point k-mesh for the density of states): 13 s on 16 vCPUs (AMD EPYC)."]}}